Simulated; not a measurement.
{"reaction": "GaH2(OMe) → GaH(OMe) + H", "what": "Loss of H from dihydrido(methoxo)gallium as a radical, in the gas", "ligands": {"OMe": "methoxo"}, "about": "Each species is calculated as one uncharged molecule in vacuum, in its lowest form found, whatever its form in a real solid, liquid or vapour. Molecules are chosen to fill series, and some have never been made.", "series": ["Loss of H from MH2(OMe) as a radical, in the gas", "Loss of X from Ga(OMe)X2 as a radical, in the gas", "Loss of H from GaH2Z as a radical, in the gas"], "method": {"program": "The DFT code, in Gaussian basis sets, with all electrons and scalar relativity (X2C).", "structures": "Shapes, conformers and spins were searched with the learned potential OrbMol-v2. The lowest few of each spin were then relaxed in PBE0-D3(BJ), which also gave the harmonic vibrations. That used x2c-TZVPPall on C and H, and the energies' basis on other atoms.", "energies": "Single points on those structures, each with a search for lower electronic states, in x2c-TZVPPall (quadruple zeta from K on) with added diffuse functions, and with no counterpoise correction. Open shells are unrestricted, and so is a singlet where that lowers it. Each species has the spin that is lowest in ωB97M-V, which is the main method. ωB97M(2) is a double hybrid.", "CCSD(T)": "On restricted Hartree–Fock orbitals, in x2c-TZVPPall, plus MP2's change on going to x2c-QZVPPall with added diffuse functions. Hf to Hg instead have cc-pwCVTZ-PP and cc-pwCVQZ-PP, with core potentials. The valence is correlated, with any shells just under it, and the rest is frozen. It isn't extrapolated to a complete basis.", "thermal_terms": "An ideal gas at 1 bar, of rigid rotors with PBE0-D3(BJ)'s unscaled harmonic vibrations. The entropy of modes under about 100 cm⁻¹ is damped by Grimme's formula. Only one conformer counts, so entropies and free energies of floppy molecules are rough. All the methods share these terms, and the spin–orbit shift.", "charges_and_bond_orders": "Intrinsic charges and spin populations come from the DFT code's own form of intrinsic atomic orbitals, and bond orders are Wiberg–Mayer indices in similar orbitals.", "spin_orbit_coupling": "Only degenerate radicals' first-order lowering is counted, from their PBE0 orbitals, or for a free atom from the DFT code's built-in PBE atom."}, "check_against_measurements": "This reaction counts as unchecked, as the check had too few cases like it. On 36 measured main-group bond enthalpies (nearly all to H, halogens or alkyls, and none of them to Ga or In), ωB97M-V is off by a mean of 10 kJ/mol (3.1%), and passes the marks that were set beforehand.", "check_of_the_search": "Of 139 random reactions that were searched again, with 2.5 times the effort and other random starts, 0 of 263 species and 2 of 32 saddles came out over 4 kJ/mol lower. The largest fall in a barrier was 41 kJ/mol (13%). The reaction enthalpies moved by a mean of 0.1 kJ/mol (0.04%). That leaves out 1 whose repeat hadn't ended.", "products_less_reactants": {"enthalpy_at_298_K_kJ_per_mol": {"ωB97M-V": 332.6, "PBE0-D3(BJ)": 318.5, "r²SCAN-D4": 320.6, "ωB97M(2)": 334.3, "CCSD(T)": 338.4}, "agreement": "The 5 values agree on its sign. They span 20 kJ/mol, or 6% of ωB97M-V's.", "its_parts_kJ_per_mol": {"ωB97M-V electronic energy": 348.9, "spin–orbit shift": 0.0, "PBE0-D3(BJ) zero-point energy": -22.2, "heating to 298 K": 5.9}, "PBE0-D3(BJ)_entropy_at_298_K_J_per_mol_K": 119, "ωB97M-V_Gibbs_energy_at_1_bar_kJ_per_mol": {"298 K": 297, "500 K": 273, "700 K": 248}, "D3(BJ)_dispersion's_part_of_PBE0's_value_kJ_per_mol": 0.8}, "the_broken_bond_in_PBE0-D3(BJ)": {"ligand": "H", "distances_Å": {"Ga–H": 1.549}, "bond_order": 0.91, "relaxed_force_constant_N_per_m": 231, "ligand's_intrinsic_charge_e": -0.17, "ligand's_Bader_charge_e": -0.37, "electronic_energy_to_part_the_unrelaxed_fragments_kJ_per_mol": 336, "their_relaxation_afterwards_kJ_per_mol": {"the rest": -2, "the ligand": 0}}, "ceilings_on_the_rate": {"method": "A rough ceiling, as no path was searched: the equilibrium constant, times the rate at which the two products would rejoin if every collision of hard spheres 5 Å across did so, and at most kT/h. A barrier to rejoining, a change of spin or the need to line up makes the real rate lower, perhaps by powers of ten. It's the forward rate alone, in the high-pressure limit, so a small molecule at a reactor's pressure can be far slower, and a surface far faster. The rates aren't checked against measurements, and an error of 10 kJ/mol changes one 8-fold at 300 °C. The methods share their entropies, whose error can be tenfold too, and isn't in the spread.", "200 °C": {"log10_of_the_rate_per_s": {"ωB97M-V": -19.9, "PBE0-D3(BJ)": -18.3, "r²SCAN-D4": -18.6, "ωB97M(2)": -20.1, "CCSD(T)": -20.5}, "spread_across_methods_in_powers_of_ten": 2.2, "in_ωB97M-V": {"set_by": "the products' parting", "ΔH_kJ_per_mol": 335, "log10_of_the_prefactor_of_exp(−ΔH/RT)_per_s": 17.0}}, "300 °C": {"log10_of_the_rate_per_s": {"ωB97M-V": -13.5, "PBE0-D3(BJ)": -12.2, "r²SCAN-D4": -12.4, "ωB97M(2)": -13.7, "CCSD(T)": -14.0}, "spread_across_methods_in_powers_of_ten": 1.8, "in_ωB97M-V": {"set_by": "the products' parting", "ΔH_kJ_per_mol": 335, "log10_of_the_prefactor_of_exp(−ΔH/RT)_per_s": 17.1}}, "400 °C": {"log10_of_the_rate_per_s": {"ωB97M-V": -9.0, "PBE0-D3(BJ)": -7.9, "r²SCAN-D4": -8.1, "ωB97M(2)": -9.1, "CCSD(T)": -9.5}, "spread_across_methods_in_powers_of_ten": 1.5, "in_ωB97M-V": {"set_by": "the products' parting", "ΔH_kJ_per_mol": 336, "log10_of_the_prefactor_of_exp(−ΔH/RT)_per_s": 17.1}}}, "species": [{"species": "GaH2(OMe)", "name": "dihydrido(methoxo)gallium", "formula": "CH5GaO", "spin": "singlet", "starts_relaxed": {"by the learned potential": 24, "by DFT, until clearly higher": 3}, "in_PBE0-D3(BJ)": {"bonds_to_the_centre": [{"ligand": "H", "count": 1, "distances_Å": {"Ga–H": 1.549}, "bond_order": 0.91, "relaxed_force_constant_N_per_m": 231, "ligand's_intrinsic_charge_e": -0.17}, {"ligand": "H", "count": 1, "distances_Å": {"Ga–H": 1.539}, "bond_order": 0.94, "relaxed_force_constant_N_per_m": 242, "ligand's_intrinsic_charge_e": -0.15}, {"ligand": "OMe", "count": 1, "distances_Å": {"Ga–O": 1.775}, "bond_order": 0.9, "relaxed_force_constant_N_per_m": 376, "ligand's_intrinsic_charge_e": -0.43}], "angles_degrees": {"H–Ga–H": [131], "H–Ga–O": [114, 115]}, "centre's_charge_e": {"intrinsic": 0.75, "Bader": 1.38}, "dipole_moment_D": 1.14, "highest_filled_level_eV": -7.87, "orbital_gap_eV": 6.61, "zero_point_energy_kJ_per_mol": 144.8, "entropy_at_298_K_J_per_mol_K": 303, "strongest_harmonic_infrared_bands_[cm⁻¹,km/mol]": [[623, 196], [722, 108], [1133, 171], [1997, 117], [2045, 139]], "atoms_Å": "Ga 0.000 0.000 0.000; H -0.509 -1.209 0.824; H -0.741 0.952 -0.955; C 2.590 -0.380 0.994; O 1.729 0.363 0.172; H 3.040 0.272 1.749; H 3.400 -0.810 0.395; H 2.083 -1.201 1.516"}}, {"species": "GaH(OMe)", "name": "hydrido(methoxo)gallium", "formula": "CH4GaO", "spin": "doublet", "⟨S²⟩_in_ωB97M-V": 0.754, "starts_relaxed": {"by the learned potential": 32, "by DFT, until clearly higher": 3}, "in_PBE0-D3(BJ)": {"bonds_to_the_centre": [{"ligand": "H", "count": 1, "distances_Å": {"Ga–H": 1.588}, "bond_order": 0.92, "relaxed_force_constant_N_per_m": 181, "ligand's_intrinsic_charge_e": -0.13}, {"ligand": "OMe", "count": 1, "distances_Å": {"Ga–O": 1.784}, "bond_order": 0.95, "relaxed_force_constant_N_per_m": 342, "ligand's_intrinsic_charge_e": -0.42}], "angles_degrees": {"H–Ga–O": [113]}, "centre's_charge_e": {"intrinsic": 0.54, "Bader": 0.96}, "centre's_intrinsic_spin_population": 0.73, "dipole_moment_D": 1.16, "highest_filled_level_eV": -5.89, "orbital_gap_eV": 3.18, "zero_point_energy_kJ_per_mol": 122.6, "entropy_at_298_K_J_per_mol_K": 307, "strongest_harmonic_infrared_bands_[cm⁻¹,km/mol]": [[585, 90], [1134, 204], [1759, 185], [3001, 103], [3064, 37]], "atoms_Å": "Ga 0.000 0.000 0.000; H -1.490 0.501 0.229; C 2.324 1.036 -1.325; O 0.981 1.156 -0.941; H 2.905 1.867 -0.913; H 2.404 1.076 -2.416; H 2.785 0.101 -0.987"}}, {"species": "H", "name": "hydrogen atom", "formula": "H", "smiles": "[H]", "spin": "doublet", "⟨S²⟩_in_ωB97M-V": 0.75}], "run_times": ["search over shapes, conformers and spins, with the learned potential OrbMol-v2, 2 runs (7 to 8 atoms): 19 to 36 s each on 4 vCPUs (AMD EPYC, Intel Xeon).", "PBE0-D3(BJ) relaxations and vibrations, in the DFT code, 3 runs (1 to 8 atoms): 4 to 220 s each on 4 vCPUs (AMD EPYC, Intel Xeon).", "single points in four functionals, with PBE0's charges and bond orders, in the DFT code, 3 runs (1 to 8 atoms): 7 to 70 s each on 4 vCPUs (AMD EPYC, Intel Xeon).", "CCSD(T) in a triple-zeta basis, and MP2 in a quadruple-zeta one, in the DFT code, 2 runs (7 to 8 atoms): 20 to 43 s each on 8 vCPUs (AMD EPYC).", "CCSD(T) in a triple-zeta basis, and MP2 in a quadruple-zeta one, in the DFT code (1 atoms): 2 s on 4 vCPUs (AMD EPYC).", "PBE0-D3(BJ) single points of the two unrelaxed fragments, in the DFT code (7 atoms): 6 s on 4 vCPUs (AMD EPYC)."]}